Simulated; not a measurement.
{"formula": "Ir9In5B4", "space_group": "P-62m", "property": "Bader charges", "method": {"name": "r²SCAN, with Bader's analysis of the density", "program": "our DFT code", "known_error": "In our tests on over 100 crystals, our DFT code's and VASP's mean charges of an element differed by 0.01 e in the median, and by about 0.3 e at most, in perchlorates, where our DFT code's match a calculation with all the electrons."}, "notes": ["Sites are numbered by element in the order of the structure's list, and are given only where an element's atoms differ by 0.05 e or more.", "A Bader charge is not an oxidation state: in a salt it's usually smaller, and in an alloy it also counts how the atoms share the space.", "Our own script averages the atoms' charges, and gives any maximum of the density on a bond between two like atoms of a non-metal or metalloid to those atoms.", "Electrons between the atoms, as in an electride, count as an atom's unless the density has a maximum there.", "The values leave out spin–orbit coupling."], "structure": {"cell": {"a": 5.596, "c": 10.321}, "sites": [["Ir", "3f", 0.4786, 0, 0], ["Ir", "6i", 0.4766, 0, 0.2754], ["In", "1a", 0, 0, 0], ["In", "2d", "1/3", "2/3", 0.5], ["In", "2e", 0, 0, 0.3446], ["B", "4h", "1/3", "2/3", 0.1467]], "relaxed_in": "r²SCAN", "starting_structure": "a calculated one from the Materials Project"}, "values": {"mean_charges_e": {"Ir": -0.52, "In": 0.72, "B": 0.27}, "charges_of_unlike_sites_e": {"Ir1": -0.32, "Ir2": -0.62, "In1": 0.97, "In2": 0.61, "In3": 0.71}, "mean_basin_volumes_Å3": {"Ir": 18.2, "In": 18.3, "B": 6.1}}, "ground_state": {"method": "r²SCAN", "program": "our DFT code", "energy_above_hull_meV_per_atom": 0, "magnetic_order": "none"}, "run_times": {"this_property": ["Our DFT code, r²SCAN single point with Bader charges (18 atoms, 405 k-points): 84 s on 4 vCPUs (AMD EPYC)."]}}